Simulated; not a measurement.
{"formula": "TlCdFe2Cl8", "space_group": "P1", "property": "orbital make-up of the electronic states", "method": {"name": "r²SCAN+U+rVV10 (U = 2.5 eV on Fe), with Löwdin's projections of the states", "program": "our DFT code", "known_error": "In our tests on eleven compounds of Cr to Ni, VASP's U, which acts on other orbitals than our DFT code's, gave the d states 1 to 9 points more of the valence edge, in one made the lowest empty state another band's, and moved the d states' centre up by up to 0.4 eV and the anion's p down by up to 0.6 in the five where those were compared, while another choice of orbitals often changes a share by 10 to 60% of itself."}, "notes": ["Our DFT code projects the states on free atoms' orbitals, made orthogonal by Löwdin's method, and our own script averages over energy, so counts and shares are approximate.", "A shell's centre is the mean energy of the middle 80% of its filled states, over all its element's atoms, and its marks are the means around their 10% and 90% points. Its count includes its share of the bonds, so a formally empty shell has one too.", "In our tests against measurement (in arXiv:1505.05245 and arXiv:2007.11150), r²SCAN put the d states of Zn and Cd 1.6 to 3.2 eV too high.", "Energies are from the valence-band top, and states are counted down to −12 eV, or −17 for Tl 6s, Tl 6p, Cd 4d and Cl 3p. A shell may have gaps between its marks, so its centre is a mean and needn't be a level. Weight in a distant band can pull a mark far out, and the centre too.", "The U lowers the filled states of the shell that it acts on and raises the empty ones, so these figures depend on its size.", "The shares of the highest filled and the lowest empty state are means over any states that are degenerate with them. Those within 0.3 eV can differ, since a flatter band nearby can outweigh that state.", "The rest of the states lies in shells that aren't named, such as most elements' outer s, or in no orbital, as between the atoms. Most metals' empty p shells aren't projected on, so their neighbours' counts and shares take in part of that weight.", "These states are calculated without spin–orbit coupling, which would split Tl 6p.", "The remaining notes are on the crystal's structure and ground state.", "In our tests on five chlorides and bromides, the gap in r²SCAN with a U was up to 1.5 eV too narrow.", "r²SCAN+U+rVV10 can choose the wrong magnetic order, or give one to a crystal that really has none.", "With a U, an order of the d orbitals can distort a crystal far more than it really does."], "caution": "The crystal's structure or ground state is in some doubt; see the notes after the results.", "values": {"filled_shells": {"Tl 6s": {"electrons_per_atom": 2.0, "centre_eV": -3.57, "lower_mark_eV": -5.1, "upper_mark_eV": -1.1}, "Tl 6p": {"electrons_per_atom": 0.7, "centre_eV": null, "lower_mark_eV": null, "upper_mark_eV": -1.6}, "Cd 4d": {"electrons_per_atom": 10.0, "centre_eV": -7.95, "lower_mark_eV": -8.1, "upper_mark_eV": -7.3}, "Fe 3d": {"electrons_per_atom": 6.0, "centre_eV": -5.05, "lower_mark_eV": -7.5, "upper_mark_eV": -1.2}, "Cl 3p": {"electrons_per_atom": 5.6, "centre_eV": -2.81, "lower_mark_eV": -4.8, "upper_mark_eV": -1.5}}, "shares_within_0.3_eV_of_the_valence_band_top_percent": {"Fe 3d": 79, "Cl 3p": 19, "the rest": 1}, "shares_within_0.3_eV_of_the_conduction_band_bottom_percent": {"Fe 3d": 80, "Cl 3p": 17, "the rest": 3}, "shares_of_the_highest_filled_state_percent": {"Fe 3d": 77, "Cl 3p": 21, "the rest": 1}, "shares_of_the_lowest_empty_state_percent": {"Fe 3d": 83, "Cl 3p": 11, "the rest": 6}, "other_spins_edge_below_the_valence_band_top_eV": 0.88, "other_spins_edge_above_the_conduction_band_bottom_eV": 1.97, "top_and_bottom_have_opposite_spins": true}, "structure": {"cell": {"a": 6.178, "b": 6.194, "c": 9.169, "alpha": 82.39, "beta": 83.02, "gamma": 71.15}, "sites": [["Tl", "1a", 0, 0, 0], ["Cd", "1a", 0.0131, 0.9516, 0.4752], ["Fe", "1a", 0.3813, 0.3244, 0.2656], ["Fe", "1a", 0.6047, 0.5426, 0.7053], ["Cl", "1a", 0.2224, 0.6726, 0.7074], ["Cl", "1a", 0.2559, 0.2037, 0.4999], ["Cl", "1a", 0.2738, 0.7282, 0.2686], ["Cl", "1a", 0.3494, 0.2416, 0.0384], ["Cl", "1a", 0.7122, 0.6134, 0.9062], ["Cl", "1a", 0.7178, 0.1628, 0.6978], ["Cl", "1a", 0.7423, 0.6927, 0.495], ["Cl", "1a", 0.7845, 0.2419, 0.2764]], "relaxed_in": "r²SCAN+U+rVV10 (U = 2.5 eV on Fe)", "starting_structure": "a calculated one from the Alexandria database"}, "ground_state": {"method": "r²SCAN+U+rVV10", "program": "our DFT code", "energy_above_hull_meV_per_atom": 69, "magnetic_order": "ferrimagnetic", "kind_of_order_is_decided_in_this_method": false}, "notes_on_the_results": {"notes": ["Part of Tl 6p lies far down, among the s bands, which pull its lower mark down to −15.3 eV, and can pull its centre too, which comes out at −5.66 eV, so neither is given as a value.", "The remaining notes are on the crystal's structure and ground state.", "The crystal's relaxation began in space group C2/m with 12 atoms in the primitive cell, and didn't keep that symmetry.", "The magnetic order is undecided, since the lowest states are too close to rank with confidence.", "Against the structure on which the magnetic orders were first compared, the lowest one's relaxation strains the crystal by up to 1.2% and shifts atoms by up to 0.35 Å.", "The electrons with a U may settle in several states, and this is the lowest that a search found in this cell."]}, "run_times": {"this_property": ["Our DFT code, r²SCAN+U+rVV10 single point with density of states (12 atoms, 100 k-points, 600-point k-mesh for the density of states, spin-polarised): 4.8 min on 16 vCPUs (Intel Xeon)."]}}